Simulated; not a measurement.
{"formula": "In3Ga9Sn2", "space_group": "Immm", "property": "relaxed structure and formation energy", "method": {"name": "r²SCAN", "program": "dft", "known_error": "On alloys and other crystals with few anions or none in our tests, it missed measured formation enthalpies by 0.05 eV per atom and volumes by 1.5% on average. Its competing phases and elements may have used any of our builds. Put on one zero, their energies agreed within 0.13 meV per atom in nine of ten, but about one magnetic run in fifty ended in another state."}, "notes": ["A learned potential took the relaxation's first steps, and DFT finished it. No distortion of lower symmetry was looked for, except any that an order of spins or orbitals brings, so the crystal may be unstable against one.", "The values with spin–orbit coupling rest on a further run, with no atom moved. All the others leave it out.", "The hull is built from a list of measured and predicted phases of these elements, in the same method. Most of those were relaxed by a learned potential and then loosely by DFT, which in a few left the potential's cell as it was.", "The states at the Fermi level are averaged over about 0.1 eV.", "A label such as In1 counts that element's sites, in the structure's order.", "The formation energy is relative to tetragonal In, α-Ga and grey Sn.", "Our list of phases has no other structure of this formula, so none was compared.", "r²SCAN puts grey tin, the reference for Sn, about 0.1 eV per atom too far below white tin, the metal (against the real difference in Mehl et al., arXiv:2010.07168). So a metal's formation energy can be about 0.1 eV too high for each Sn atom, as our fit to measured intermetallics also finds, with a wide scatter. That changes its energy above the hull only where elemental Sn is a competing phase."], "structure": {"cell": {"a": 4.171, "b": 10.519, "c": 13.88}, "sites": [["In", "2a", 0, 0, 0], ["In", "4i", 0, 0, 0.3064], ["Ga", "2d", 0.5, 0, 0.5], ["Ga", "8l", 0, 0.2809, 0.1623], ["Ga", "8l", 0, 0.3798, 0.3406], ["Sn", "4h", 0, 0.2015, 0.5]], "relaxed_in": "r²SCAN", "before_relaxation": {"source": "a calculated one from the Alexandria database", "space_group": "Immm", "cell": {"a": 4.3, "b": 10.993, "c": 13.411}, "sites": [["In", "2a", 0, 0, 0], ["In", "4i", 0, 0, 0.3073], ["Ga", "2d", 0.5, 0, 0.5], ["Ga", "8l", 0, 0.2743, 0.1606], ["Ga", "8l", 0, 0.3832, 0.3424], ["Sn", "4h", 0, 0.2008, 0.5]]}}, "values": {"formation_energy_eV_per_atom": 0.114, "energy_above_hull_meV_per_atom": 114, "cohesive_energy_eV_per_atom": 2.69, "band_gap_eV": 0.0, "states_at_fermi_level_per_eV_per_atom": 0.37, "unenhanced_sommerfeld_coefficient_mJ_per_K2_per_mol_of_atoms": 0.86, "density_g_per_cm3": 6.6, "volume_Å3_per_atom": 21.75, "magnetic_order": "none", "formation_energy_with_spin_orbit_eV_per_atom": 0.116, "band_gap_with_spin_orbit_eV": 0.0, "states_at_fermi_level_with_spin_orbit_per_eV_per_atom": 0.37, "dimensions_of_bonding": 3, "is_polar": false, "nearest_neighbours_Å": {"Ga–Ga": 2.53, "Ga–Sn": 2.9, "In–Ga": 3.14}, "neighbours": {"In1": "8 Ga at 3.29 Å", "In2": "10 Ga (4 at 3.14, 4 at 3.18 and 2 at 3.40 Å) and 2 Sn at 3.42 Å", "Ga1": "4 Sn at 2.97 Å, 4 Ga at 3.22 Å and 4 In at 3.40 Å [cuboctahedron]", "Ga2": "6 Ga (3 at 2.68, 1 at 3.22 and 2 at 3.27 Å), 2 Sn at 3.08 Å and 2 In at 3.14 Å", "Ga3": "4 Ga (1 at 2.53 and 3 at 2.68 Å), 1 Sn at 2.90 Å and 4 In (2 at 3.18 and 2 at 3.29 Å)", "Sn": "8 Ga (2 at 2.90, 2 at 2.97 and 4 at 3.08 Å) and 2 In at 3.42 Å"}, "lowest_mixture_of_other_formulas": [{"formula": "Ga", "share_of_atoms": 0.643}, {"formula": "In", "share_of_atoms": 0.214}, {"formula": "Sn", "share_of_atoms": 0.143}], "energy_above_that_mixture_meV_per_atom": 114}, "notes_on_the_results": {"notes": ["No moments survive from a start with parallel spins."]}, "run_times": {"relaxation_and_ground_state": ["The learned potential PET-MAD, first guess at the structure, which DFT may not use (14 atoms): 14 s on 4 vCPUs (AMD EPYC).", "r²SCAN single point, 2 runs (14 atoms): 22 s (40 k-points, spin-polarised) and 32 s (135 k-points, light settings) on 4 vCPUs (Intel Xeon).", "r²SCAN single point (14 atoms, 135 k-points, spin-polarised, light settings): 13 s on 16 vCPUs (Intel Xeon).", "r²SCAN relaxation, 3 runs (14 atoms): from 12 s (135 k-points, 2 steps) to 92 s (288 k-points, 12 steps) on 16 vCPUs (Intel Xeon), summing to 2.4 min.", "r²SCAN single point with band energies (14 atoms, 160 k-points, bands at 135 k-points): 18 s on 16 vCPUs (Intel Xeon).", "r²SCAN single point with density of states (14 atoms, 81 k-points, 648-point k-mesh for the density of states): 18 s on 16 vCPUs (Intel Xeon).", "r²SCAN+SOC single point with density of states (14 atoms, 81 k-points, 648-point k-mesh for the density of states): 1.7 min on 16 vCPUs (Intel Xeon).", "Together these used 84 vCPU-minutes."]}}